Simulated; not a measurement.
{"formula": "Zr4AgC3", "space_group": "P6_3/mmc", "property": "vacancy", "of": {"defect": "Ag vacancy", "charge": 0}, "method": {"name": "r²SCAN supercell, relaxed in a fixed cell", "program": "dft", "known_error": "In 25 pure metals the vacancy's energy was 0.3 eV from the measured one on average and up to 1.1 eV off; no alloy or metallic compound was checked, and of magnetic compounds only two oxides, whose O vacancies were 0.3 and 0.9 eV too high."}, "notes": ["It is in a ferromagnetic supercell of 112 atoms that repeats every 8.8 Å."], "caution": "Some of these results are doubtful; see the notes after them.", "values": {"formation_energy_with_its_atom_put_in_its_element_eV": 0.98, "the_same_with_no_atom_moved_eV": 1.07, "element_as": "fcc Ag (space group Fm-3m)", "change_of_net_moment_muB": -1.8}, "structure": {"cell": {"a": 3.343, "c": 25.237}, "sites": [["Zr", "4e", 0, 0, 0.1565], ["Zr", "4f", "1/3", "2/3", 0.0519], ["Ag", "2c", "1/3", "2/3", 0.25], ["C", "2a", 0, 0, 0], ["C", "4f", "1/3", "2/3", 0.6104]], "relaxed_in": "r²SCAN", "starting_structure": "a guess, made by putting other elements into a structure that a learned potential had relaxed, and scaling its cell"}, "ground_state": {"method": "r²SCAN", "program": "dft", "energy_above_hull_meV_per_atom": 42, "magnetic_order": "ferromagnetic", "kind_of_order_is_decided_in_this_method": false}, "notes_on_the_results": {"notes": ["Relaxing moves the nearest atoms: 6 Zr by 0.02 Å inwards; 6 Ag by 0.05 Å outwards on average.", "A learned potential (PET-OMat) gave DFT its first guess, and found no other low minimum by pushing the atoms around this vacancy.", "The crystal lies above a mixture that has elemental Ag, so Ag's chemical potential in it may be above the element's, which would raise the energy by as much.", "The remaining notes are on the crystal's structure and ground state.", "The magnetic order is undecided, since a rougher run with opposed spins, which are slight within the atomic spheres, ended near or below parallel spins and wasn't followed up. DFT often gives a metal weak moments that the real one lacks, so this one's may not be real."]}, "run_times": {"this_property": ["Choice of a supercell: 2 s on 16 vCPUs (AMD EPYC).", "The learned potential PET-OMat, relaxations of a supercell with a vacancy (111 atoms, 1 defect position): 59 s on 16 vCPUs (AMD EPYC).", "r²SCAN relaxation in a fixed cell, 2 runs (18 k-points, spin-polarised, 4 steps): 3.0 min (112 atoms) and 6.8 min (111 atoms) on 16 vCPUs (Intel Xeon).", "r²SCAN single point, 4 runs (spin-polarised): from 44 s (16 atoms, 126 k-points) to 6.5 min (111 atoms, 147 k-points) on 16 vCPUs, summing to 19 min.", "Together these used 8.0 vCPU-hours.", "Its runs, timed or not, include those on the perfect crystal, but not any shared ones behind its element's energy."]}}